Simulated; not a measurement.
{"formula": "SrAl2As2", "space_group": "P2/m", "property": "band gap under pressure", "method": {"name": "r²SCAN, from cells of slightly less and more volume with the shape and atoms relaxed, at 0 K", "program": "dft", "known_error": "In our tests of r²SCAN on nine mostly stiff crystals without moments, the gap's dE/d ln V was on average 1.0 eV from the measured one and its dE/dP 7 meV per GPa, though a soft crystal's error per GPa can be many times that."}, "caution": "Some of these results are doubtful; see the notes after them.", "structure": {"cell": {"a": 9.741, "b": 4.044, "c": 12.623, "beta": 96.69}, "sites": [["Sr", "1a", 0, 0, 0], ["Sr", "1g", 0.5, 0, 0.5], ["Sr", "2n", 0.1953, 0.5, 0.2789], ["Al", "2m", 0.1128, 0, 0.5671], ["Al", "2m", 0.3961, 0, 0.0559], ["Al", "2n", 0.1991, 0.5, 0.8272], ["Al", "2n", 0.4028, 0.5, 0.7218], ["As", "2m", 0.0564, 0, 0.7595], ["As", "2m", 0.4416, 0, 0.2563], ["As", "2n", 0.2404, 0.5, 0.0269], ["As", "2n", 0.2629, 0.5, 0.538]], "relaxed_in": "r²SCAN", "starting_structure": "a guess, made by putting other elements into another crystal's structure, and relaxing or resizing it with learned potentials"}, "values": {"gap_slope_with_pressure_meV_per_GPa": -22.5, "gap_slope_with_log_volume_eV": 1.3, "least_direct_gap_slope_with_log_volume_eV": 0.75, "hydrostatic_bulk_modulus_GPa": 57.5}, "ground_state": {"method": "r²SCAN", "program": "dft", "energy_above_hull_meV_per_atom": 41, "band_gap_eV": 0.78, "magnetic_order": "none"}, "notes_on_the_results": {"notes": ["With 2% less and more volume (steps of 0.02 in ln V), and the shape and atoms relaxed, the pressure changes by +1.20 and −1.10 GPa, which is a bulk modulus of 57.5 GPa. Each 1% of volume changes a by 0.34%, b by 0.30% and c by 0.36%, and the angles too.", "The r²SCAN gap changes by −26 meV when squeezed and by +26 meV when stretched, so dE/d ln V is 1.30 eV and dE/dP is −22.5 meV per GPa.", "The least direct gap changes by −16 meV when squeezed and by +14 meV when stretched, so its dE/d ln V is 0.75 eV and its dE/dP is −13.0 meV per GPa.", "A slope of under 1 eV in the volume is within the method's error, so even its sign is unsure.", "The remaining notes are on the crystal's structure and ground state.", "At its size, the gap in r²SCAN is typically 20 to 40% too narrow, by our tests, and can be under half the real one."]}, "run_times": {"this_property": ["r²SCAN relaxation in a fixed cell, 7 runs (20 atoms, 84 k-points): from 7 s (1 step) to 45 s (5 steps) on 16 vCPUs, summing to 3.2 min.", "r²SCAN single point with band energies, 3 runs (20 atoms, 48 k-points): from 14 s (bands at 33 k-points) to 32 s (bands at 51 k-points) on 16 vCPUs (Intel Xeon), summing to 62 s.", "Together these used 69 vCPU-minutes."]}}